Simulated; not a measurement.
{"material": "amorphous SiO₂/largely crystalline HfO₂ with an oxide layer of 75% Ga and 25% Sn", "family": "dipole layers between amorphous silica and largely crystalline hafnia", "design": {"dopant": "Ga", "codopant": "Sn", "share": 25}, "added_cations_1e14_per_cm2": {"Ga": 5.44, "Sn": 1.81}, "method": "Learned potentials made this structure. NEP89 quenched the two films, and PET-MAD relaxed them, and then, with every mass set to 25 u, melted the middle of the stack at 5000 K, held it at 3200 K for 4.5 ps, cooled it to 1400 K in 9 ps and then to 100 K, and relaxed it. r²SCAN at 500 eV (PAW, Γ point, dipole correction) then relaxed it for up to 12 steps, towards 0.12 eV/Å. Atoms tagged 0 stayed where the potentials put them, and those tagged 2 moved as one body. The undoped stacks' and crystalline oxides' values were calculated beforehand in the DFT code, with the same PAW files. A threshold shift is the vacuum step of a blank, which is the same stack with a layer of HfO₂, less this stack's.", "check_against_measurements": "This method missed its check: for six elements, differences between mean shifts were 0.32 V off, where 0.25 was allowed and predicting no change gives 0.44. That supports a large change's direction, and not its size. The other quantities are unchecked. No measured shift was compared for Ga. No measured shift was compared for Sn.", "limits": "There is no silicon channel, gate metal or fixed charge, and the layer was put at the interface by hand. The potentials have no explicit long-range electrostatics. PET-MAD's energies favour large dipoles more than r²SCAN's do, so it probably exaggerates differences between layers. The slab's free faces can set its gap. The melt's height is fixed by an assumed volume for each oxide, which the added thickness mostly repeats.", "note": "This is one small glass. Its step scatters from glass to glass by 0.6 to 1.2 V, depending on the layer, so only the mean of many is a prediction. A state's shares are as the DFT code divides it among the atoms, and another division would give other shares.", "zero_of_the_shifts": "The blank only adds HfO₂ to HfO₂, which should shift nothing, yet its vacuum step lies 0.26 ± 0.05 V from that of the stack with no layer, for an unknown cause. So the zero of these shifts is unsure by about that much, and those from the blank were mostly more negative than the measured ones.", "threshold_shift_of_all_cells_V": {"mean": 0.078, "standard_error": 0.067, "cells": 119, "mean_from_the_stack_with_no_layer": 0.344}, "r2SCAN": {"vacuum_step_hafnia_less_silica_eV": -1.456, "slab_gap_eV": 3.319, "highest_filled_state_shares": {"Si": 0.0, "O": 0.95, "Hf": 0.05, "Ga": 0.0, "Sn": 0.0}, "lowest_empty_state_shares": {"Si": 0.03, "O": 0.59, "Hf": 0.06, "Ga": 0.17, "Sn": 0.15}, "threshold_shift_V": -0.396, "largest_force_left_eV_per_angstrom": 0.089, "dopants": {"Ga": {"effective_coordination_number": 4.15, "oxygen_bond_angstrom": 1.877, "share_of_its_oxygens_on_Si": 0.42, "share_of_its_oxygens_on_Hf": 0.58}, "Sn": {"effective_coordination_number": 5.53, "oxygen_bond_angstrom": 2.059, "share_of_its_oxygens_on_Si": 0.17, "share_of_its_oxygens_on_Hf": 0.67}}, "Si_O_Si_bridges": 40, "oxygens_on_one_Si": 16, "O_O_bonds": 0}, "structure_from_the_learned_potentials": {"cell_angstrom": [10.5, 10.5, 29.0], "elements": "Si Si Si O O O O O Si O O O O O O O O O Si O Si O O O Si O O O O O Si O Si O O Si Si O Si Si Si O O O Si O O O Si O O Si O Si Si O O O O O O O O Si O O O Si Si O Si Si Hf O O Hf Hf O Hf O O O O O O Hf O Hf O Hf Hf O O Hf Hf O O O O Hf O O Hf O O O O Hf Hf Hf O Hf O O O O O Hf O O O O O Hf O Hf Hf O Hf O O O Hf O Hf O O O O O Hf O O O Ga O Ga O O Ga O O Ga Ga O O O O Ga O O Sn Sn O O", "tags": "101000110010010110110100101010110101100011110110011011010001100101011000122122212221121222221212122211121121112211112121112121221111222221211121111111111111111111111", "positions_angstrom": [[5.072, 9.459, 10.746], [5.356, 6.507, 6.004], [5.503, 1.623, 9.345], [4.18, 5.397, 5.843], [1.628, 4.806, 5.772], [1.114, 8.47, 7.938], [4.778, 2.49, 10.525], [4.74, 4.03, 12.635], [8.049, 5.33, 6.216], [6.78, 2.412, 8.669], [0.988, 3.458, 14.862], [6.089, 2.103, 6.152], [2.906, 4.525, 8.068], [6.033, 1.67, 12.761], [0.042, 10.028, 6.14], [8.264, 2.919, 11.474], [7.438, 5.363, 11.725], [6.75, 5.894, 5.411], [3.017, 5.59, 9.35], [5.402, 9.406, 12.307], [1.043, 8.726, 6.346], [5.475, 8.108, 9.925], [2.514, 9.02, 5.787], [9.442, 9.755, 8.472], [0.521, 1.697, 9.639], [4.476, 9.098, 7.69], [3.443, 9.532, 10.647], [7.927, 3.803, 6.724], [1.711, 10.167, 12.642], [8.487, 1.21, 6.921], [8.613, 4.48, 11.141], [3.612, 1.644, 12.965], [0.017, 8.71, 9.096], [10.432, 2.0, 12.608], [3.513, 2.834, 6.13], [0.208, 3.58, 16.317], [9.136, 1.576, 11.765], [0.571, 7.324, 5.686], [4.574, 1.642, 6.504], [4.758, 7.742, 8.524], [4.814, 2.504, 12.152], [1.812, 0.986, 10.323], [5.844, 0.194, 10.024], [7.134, 9.89, 14.528], [0.358, 5.767, 6.125], [9.662, 1.12, 10.306], [0.8, 9.092, 10.449], [5.62, 6.753, 7.587], [9.351, 6.058, 8.65], [1.682, 5.542, 10.275], [8.847, 4.822, 9.57], [4.083, 9.208, 6.11], [4.182, 5.505, 10.564], [0.967, 4.378, 11.157], [9.804, 0.37, 7.344], [9.68, 7.38, 9.487], [4.896, 7.964, 5.385], [0.142, 5.61, 7.746], [4.504, 1.344, 8.108], [8.525, 0.324, 12.56], [0.724, 3.239, 10.037], [0.369, 1.413, 8.048], [4.37, 0.25, 5.686], [4.369, 5.538, 12.18], [9.456, 5.36, 5.389], [3.164, 6.105, 13.124], [3.315, 7.041, 8.691], [1.969, 10.035, 11.033], [8.381, 9.511, 13.491], [8.207, 6.273, 7.536], [3.06, 4.377, 6.444], [7.349, 2.369, 7.133], [5.672, 7.294, 18.374], [9.924, 5.207, 23.559], [6.427, 8.014, 23.614], [8.192, 10.032, 19.557], [1.177, 9.165, 23.183], [9.926, 10.456, 23.56], [8.174, 3.914, 23.188], [7.857, 0.4, 17.656], [1.176, 7.695, 21.793], [1.174, 5.17, 21.601], [2.924, 5.207, 23.554], [1.676, 8.832, 16.626], [5.878, 8.705, 16.68], [2.926, 1.331, 22.084], [1.247, 0.707, 15.007], [8.177, 9.164, 23.187], [6.422, 2.764, 23.615], [6.424, 1.328, 22.09], [1.175, 3.915, 23.182], [8.173, 2.443, 21.801], [6.848, 3.642, 19.346], [2.926, 6.581, 22.084], [8.496, 2.316, 18.33], [4.684, 10.42, 21.602], [4.314, 3.263, 17.56], [2.926, 8.017, 23.61], [4.681, 5.171, 21.603], [4.676, 3.914, 23.185], [4.353, 0.247, 17.552], [9.658, 4.807, 16.014], [1.594, 1.956, 13.53], [8.176, 7.694, 21.798], [3.094, 4.849, 15.368], [2.727, 4.108, 19.697], [8.174, 5.167, 21.604], [3.783, 9.054, 16.765], [0.439, 7.928, 18.059], [5.185, 0.186, 13.788], [4.678, 7.695, 21.796], [9.923, 1.328, 22.087], [5.658, 1.212, 15.553], [7.351, 3.138, 16.724], [3.971, 8.469, 18.753], [6.565, 6.538, 20.047], [8.175, 10.418, 21.605], [8.006, 5.262, 19.5], [6.425, 5.205, 23.562], [9.338, 1.236, 19.79], [6.444, 9.019, 19.324], [1.719, 6.362, 18.44], [1.174, 10.42, 21.6], [1.443, 9.376, 14.551], [9.928, 8.016, 23.61], [4.769, 10.406, 19.458], [4.679, 9.165, 23.185], [1.173, 2.444, 21.793], [0.853, 4.795, 19.47], [9.934, 2.322, 16.917], [6.377, 1.074, 19.951], [9.937, 6.298, 19.888], [6.427, 6.578, 22.088], [4.676, 2.445, 21.795], [9.925, 6.579, 22.086], [6.426, 10.455, 23.563], [2.927, 10.457, 23.553], [9.757, 9.038, 14.335], [2.923, 2.767, 23.608], [3.561, 9.564, 14.728], [4.568, 3.396, 19.623], [3.566, 1.523, 19.898], [9.926, 2.766, 23.612], [9.797, 8.993, 19.202], [4.523, 5.96, 14.823], [0.88, 6.804, 14.333], [7.283, 6.698, 12.886], [9.564, 3.906, 19.082], [1.839, 3.933, 12.473], [6.724, 10.308, 16.373], [8.067, 6.382, 14.574], [7.337, 6.066, 17.67], [9.728, 7.122, 14.998], [1.757, 5.182, 14.041], [4.602, 5.549, 18.717], [5.458, 6.455, 13.119], [5.797, 4.617, 15.329], [4.196, 6.888, 16.449], [5.561, 2.908, 16.275], [9.668, 7.442, 16.77], [8.017, 8.276, 12.54], [3.155, 5.129, 17.398], [7.676, 5.01, 16.026], [1.315, 4.08, 17.438], [10.066, 4.879, 11.806]]}, "structure_after_r2SCAN": {"cell_angstrom": [10.5, 10.5, 29.0], "elements": "Si Si Si O O O O O Si O O O O O O O O O Si O Si O O O Si O O O O O Si O Si O O Si Si O Si Si Si O O O Si O O O Si O O Si O Si Si O O O O O O O O Si O O O Si Si O Si Si Hf O O Hf Hf O Hf O O O O O O Hf O Hf O Hf Hf O O Hf Hf O O O O Hf O O Hf O O O O Hf Hf Hf O Hf O O O O O Hf O O O O O Hf O Hf Hf O Hf O O O Hf O Hf O O O O O Hf O O O Ga O Ga O O Ga O O Ga Ga O O O O Ga O O Sn Sn O O", "tags": "101000110010010110110100101010110101100011110110011011010001100101011000122122212221121222221212122211121121112211112121112121221111222221211121111111111111111111111", "positions_angstrom": [[5.083, 9.477, 10.721], [5.356, 6.507, 6.004], [5.504, 1.631, 9.333], [4.18, 5.397, 5.843], [1.628, 4.806, 5.772], [1.114, 8.47, 7.938], [4.759, 2.528, 10.469], [4.876, 4.097, 12.571], [8.049, 5.33, 6.216], [6.78, 2.412, 8.669], [1.135, 3.572, 14.754], [6.089, 2.103, 6.152], [2.906, 4.525, 8.068], [6.095, 1.693, 12.616], [0.042, 10.028, 6.14], [8.284, 3.02, 11.515], [7.499, 5.498, 11.619], [6.75, 5.894, 5.411], [3.041, 5.591, 9.33], [5.427, 9.42, 12.276], [1.043, 8.726, 6.346], [5.48, 8.112, 9.92], [2.514, 9.02, 5.787], [9.442, 9.755, 8.472], [0.537, 1.759, 9.616], [4.476, 9.098, 7.69], [3.459, 9.574, 10.604], [7.927, 3.803, 6.724], [1.76, 10.258, 12.59], [8.487, 1.21, 6.921], [8.66, 4.552, 11.122], [3.685, 1.743, 12.934], [0.017, 8.71, 9.096], [10.508, 2.127, 12.532], [3.513, 2.834, 6.13], [0.322, 3.739, 16.178], [9.184, 1.691, 11.747], [0.571, 7.324, 5.686], [4.574, 1.642, 6.504], [4.758, 7.742, 8.524], [4.87, 2.568, 12.087], [1.824, 1.035, 10.287], [5.864, 0.208, 10.007], [7.217, 9.947, 14.432], [0.358, 5.767, 6.125], [9.659, 1.224, 10.276], [0.807, 9.133, 10.433], [5.62, 6.753, 7.587], [9.351, 6.058, 8.65], [1.712, 5.612, 10.252], [8.885, 4.795, 9.538], [4.083, 9.208, 6.11], [4.252, 5.489, 10.482], [1.011, 4.43, 11.111], [9.804, 0.37, 7.344], [9.685, 7.377, 9.493], [4.896, 7.964, 5.385], [0.142, 5.61, 7.746], [4.504, 1.344, 8.108], [8.613, 0.448, 12.561], [0.771, 3.304, 9.979], [0.369, 1.413, 8.048], [4.37, 0.25, 5.686], [4.482, 5.589, 12.086], [9.456, 5.36, 5.389], [3.274, 6.174, 13.011], [3.315, 7.041, 8.691], [1.988, 10.083, 10.987], [8.476, 9.595, 13.413], [8.207, 6.273, 7.536], [3.06, 4.377, 6.444], [7.349, 2.369, 7.133], [5.846, 7.47, 18.205], [10.125, 5.406, 23.359], [6.628, 8.213, 23.414], [8.379, 10.205, 19.378], [1.378, 9.364, 22.983], [10.127, 10.656, 23.36], [8.375, 4.114, 22.988], [8.028, 0.567, 17.489], [1.377, 7.895, 21.593], [1.375, 5.37, 21.401], [3.125, 5.407, 23.354], [1.802, 8.937, 16.54], [6.011, 8.856, 16.552], [3.127, 1.531, 21.884], [1.296, 0.807, 14.94], [8.378, 9.364, 22.988], [6.623, 2.964, 23.415], [6.626, 1.528, 21.89], [1.376, 4.115, 22.982], [8.374, 2.643, 21.601], [7.0, 3.861, 19.193], [3.127, 6.781, 21.884], [8.625, 2.488, 18.192], [4.885, 10.62, 21.402], [4.466, 3.405, 17.401], [3.127, 8.217, 23.41], [4.882, 5.371, 21.403], [4.877, 4.114, 22.985], [4.527, 0.393, 17.372], [9.775, 4.955, 15.804], [1.67, 2.028, 13.454], [8.377, 7.894, 21.598], [3.222, 4.996, 15.272], [2.914, 4.277, 19.484], [8.376, 5.367, 21.404], [3.887, 9.18, 16.652], [0.562, 8.017, 17.971], [5.283, 0.255, 13.714], [4.879, 7.895, 21.596], [10.124, 1.528, 21.887], [5.835, 1.373, 15.397], [7.477, 3.308, 16.58], [4.146, 8.645, 18.643], [6.766, 6.739, 19.862], [8.376, 10.618, 21.405], [8.186, 5.46, 19.304], [6.626, 5.405, 23.362], [9.524, 1.419, 19.609], [6.637, 9.204, 19.147], [1.934, 6.512, 18.307], [1.375, 10.62, 21.4], [1.514, 9.479, 14.502], [10.13, 8.216, 23.411], [4.964, 10.581, 19.275], [4.88, 9.364, 22.985], [1.374, 2.643, 21.593], [1.028, 4.943, 19.294], [10.043, 2.487, 16.767], [6.574, 1.284, 19.743], [10.15, 6.512, 19.648], [6.628, 6.778, 21.888], [4.877, 2.645, 21.595], [10.126, 6.779, 21.886], [6.627, 10.654, 23.363], [3.128, 10.657, 23.353], [9.848, 9.109, 14.239], [3.124, 2.967, 23.408], [3.642, 9.706, 14.642], [4.767, 3.571, 19.448], [3.753, 1.699, 19.722], [10.127, 2.966, 23.412], [9.987, 9.184, 19.064], [4.625, 6.112, 14.69], [1.014, 6.903, 14.23], [7.367, 6.852, 12.753], [9.715, 4.085, 18.915], [1.936, 4.001, 12.386], [6.838, 10.469, 16.265], [8.173, 6.532, 14.428], [7.496, 6.243, 17.486], [9.859, 7.195, 14.889], [1.88, 5.274, 13.937], [4.806, 5.705, 18.524], [5.553, 6.562, 12.986], [5.913, 4.781, 15.193], [4.322, 7.066, 16.297], [5.697, 3.064, 16.105], [9.808, 7.557, 16.657], [8.11, 8.419, 12.393], [3.312, 5.266, 17.279], [7.789, 5.156, 15.858], [1.423, 4.268, 17.282], [10.119, 4.941, 11.774]]}, "run_times": ["melt and quench of 2 cells with the learned potential PET-MAD, 64 runs (165 atoms): 4,170 to 7,216 s each on 4 vCPUs (AMD EPYC).", "r²SCAN relaxation, 128 runs (165 atoms): 129 to 1,462 s each on 16 vCPUs (AMD EPYC, Intel Xeon).", "HSE06 single point, 4 runs (165 atoms): 573 to 1,313 s each on 16 vCPUs (AMD EPYC, Intel Xeon)."]}